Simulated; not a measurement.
{"title": "Co-reactant's ligand exchange, on α-cristobalite SiO₂(101) with 4.9 single silanols per nm²: first NiCp₂ binds at O–H and loses Cp as CpH; and in this step H₂ replaces the grafted group's Cp with H, releasing CpH", "sort": "co-reactant's ligand exchange", "process": "Steps of this sort occur in a co-reactant's half-cycle of atomic layer deposition. These molecules and this surface are one of many combinations that were calculated for comparison, and need not be a working process.", "equation": "O–Ni(C₅H₅)* + H₂ → O–NiH* + CpH", "notation": "A star marks what is bound to the surface. The atoms before a grafted atom count the surface's hydrogens that its ligands have taken, and it may be bonded to more. Cp is cyclopentadienyl.", "surface": "α-cristobalite SiO₂(101) with 4.9 single silanols per nm², carrying the product of O–H* + NiCp₂ → O–Ni(C₅H₅)* + CpH. Its Ni atom is bonded to one O of the face's own", "molecules": ["NiCp₂, bis(cyclopentadienyl)nickel", "H₂, hydrogen", "CpH, cyclopentadiene"], "series": [{"series": "on α-cristobalite SiO₂(101) with 4.9 single silanols per nm²: first M(C₅H₅)₂ binds at O–H and loses Cp as CpH; and in this step H₂ replaces the grafted group's Cp with H, releasing CpH", "what_changes": "the central atom M", "here": "Ni"}, {"series": "on α-cristobalite SiO₂(101) with 4.9 single silanols per nm²: first NiL₂ binds at O–H and loses L as HL; and in this step H₂ replaces the grafted group's L with H, releasing HL", "what_changes": "the ligand L", "here": "Cp"}, {"series": "on α-cristobalite SiO₂(101) with 4.9 single silanols per nm²: first NiCp₂ binds at O–H and loses Cp as CpH; and in this step HY replaces the grafted group's Cp with Y, releasing CpH", "what_changes": "the molecule HY", "here": "H₂"}], "method": {"slab": "The slab was cut from the bulk crystal, with two sheets of tetrahedra. Its lowest layers are held at the bulk's places, and their cut bonds are capped with H. Its top was annealed with the learned potential PET-MAD-S 1.6, and r²SCAN+rVV10 then chose among several forms. The cell has r²SCAN+rVV10's own lattice constants. For this record DFT relaxed all but the 40 held atoms of the slab's 122 (NiSi₃₂C₅H₂₀O₆₄), in a periodic cell of 12.86 by 12.86 Å at 99° (1.63 nm²) that is 25 Å high.", "dft": "Plane-wave PAW DFT in our DFT code, with a cutoff of 540 eV (around which the plane waves fade out), the Γ point alone, Gaussian smearing of 0.01 eV and a dipole correction. Each gas is one molecule in a box, at the same cutoff. Structures were converged on r²SCAN+rVV10's own forces, to 0.03 eV/Å unless a doubt says otherwise, by our optimiser, in which a learned potential only chooses the next point. Each energy is then a single point with a search for lower electronic states, magnetic ones included. The values in HSE06-D3(BJ), rev-vdW-DF2, RPBE and ωB97M-V are such single points on r²SCAN+rVV10's structures, and not those methods' own minima or saddles. RPBE has no dispersion term, so can put a state that dispersion binds, as it does a large adsorbed molecule, far too high.", "search": "Paths were searched with the potential PET-MAD (PET-MAD-S 1.6, learned from r²SCAN without spin), with D3(BJ) added. From 2 choices of reacting atoms it relaxed 198 poses with the bonds half made, tried to climb from 10 of them to saddles, and drove the bonds from 20 other starts, and found 30 paths, repeats included. A second learned potential made 131 further searches for saddles and relaxed 200 poses of the adsorbed gas. The path that is given began as the second potential's proposal. 6 of the lowest paths were then tried in DFT. The record gives one that runs downhill from the gas if there is one, and otherwise the lowest, preferring those without side reactions. Each saddle has a negative curvature in DFT, and was followed down on both sides. A lower path, or another reaction altogether, may exist. Any barrier between the gas and the path's start wasn't searched for in DFT.", "zero_point_terms": "They are harmonic, from the vibrations of 14 atoms at and around the reacting bonds, with all the others held. Each is for r²SCAN+rVV10's own states, and needn't suit a method whose value is between others.", "warnings": "The optimiser's points go through the program's interface for dynamics, which can warn of a trajectory's energy whenever the search jumps to an unrelated structure. A real change of electronic state at a given structure shows against its single point, and is then listed as a doubt."}, "known_errors": ["This sort of step missed our check against measurements. Against 4 measured apparent activation energies, of silanes with silica's OH and of water with Al–CH₃, with zero-point terms added, r²SCAN+rVV10 was off by 0.27 eV on average (31% of their mean size), and too low in 2. On the same structures the error was 0.26 eV (30%) in HSE06-D3(BJ), 0.28 eV (33%) in rev-vdW-DF2, 0.48 eV (56%) in RPBE. Of 5 differences over 0.3 eV between those cases, r²SCAN+rVV10 had the right sign in 3, and was off by 0.45 eV (55%) on average. One reference was measured in supercritical CO₂, and one is our slope through two measured rates. No barrier of a metal precursor, or on a nitride, was checked. As a rough test of energies, one molecule's ligand exchanges in r²SCAN+rVV10 released this share of a whole cycle's measured heat, which includes the film's condensation: 72% for Al₂O₃.", "In 97 random steps of this kind, searched with one potential, a second search with twice the tries found a path more than 0.1 eV lower, or one with no barrier, in 16, where barriers averaged 0.9 eV. Three slower ones hadn't ended, and neither search can find a mechanism that wasn't among its routes.", "On our structures, mostly of non-metals, VASP's single points repeated 133 of r²SCAN+rVV10's barriers to 0.008 eV on average (1% of their mean size), and 159 reaction energies to 0.012 eV (1%). A finer k-mesh moved such values by under 0.01 eV on average (under 1%), and by 0.17 eV at most.", "Energies are electronic ones, extrapolated to no smearing, with no zero-point, thermal or entropy terms and no spin–orbit coupling. They hold for this slab and coverage, and the slab's size wasn't varied for this case."], "doubts": ["Some of these results are doubtful; see the notes after them."], "reacting_bonds": {"site_and_mechanism": "at the grafted Ni, with the molecule's hydrogen going straight to the C₅H₅", "bonds_to_form": ["H124–C113", "Ni112–H123"], "bonds_to_break": ["H123–H124"], "bonds_free_to_break_or_stay": ["Ni112–C113", "Ni112–C114", "Ni112–C115", "Ni112–C116", "Ni112–C117"]}, "outcome": "One saddle was found on the path. The path's largest rise is from the adsorbed complex to the products apart.", "values": [{"quantity": "barrier", "definition": "The energy of the saddle less that of the adsorbed complex. The path itself starts 0.15 eV above the latter, and no barrier between those two was calculated.", "eV": {"r²SCAN+rVV10": 0.76, "HSE06-D3(BJ)": 1.35, "rev-vdW-DF2": 0.55, "RPBE": 0.92, "ωB97M-V": 1.34}, "agreement": "The slab's 4 methods with dispersion span 0.80 eV, or 105% of r²SCAN+rVV10's value.", "zero_point_term_to_add_eV": {"r²SCAN+rVV10": 0.07}}, {"quantity": "saddle's energy from the gas", "definition": "The energy of the saddle less that of the reactants apart. It's negative where the saddle lies below the gas's level.", "eV": {"r²SCAN+rVV10": 0.68, "HSE06-D3(BJ)": 1.26, "rev-vdW-DF2": 0.47, "RPBE": 0.97, "ωB97M-V": 1.24}, "agreement": "The slab's 4 methods with dispersion agree on the sign, and span 0.79 eV, or 116% of r²SCAN+rVV10's value. RPBE, without dispersion, has the same sign as r²SCAN+rVV10.", "zero_point_term_to_add_eV": {"r²SCAN+rVV10": 0.13}}, {"quantity": "reverse barrier", "definition": "The energy of the saddle less that of the path's end.", "eV": {"r²SCAN+rVV10": 0.73, "HSE06-D3(BJ)": 0.86, "rev-vdW-DF2": 0.79, "RPBE": 0.92, "ωB97M-V": 0.85}, "agreement": "The slab's 4 methods with dispersion span 0.13 eV, or 18% of r²SCAN+rVV10's value.", "zero_point_term_to_add_eV": {"r²SCAN+rVV10": -0.12}}, {"quantity": "largest rise", "definition": "Each method's own largest rise from one state to a later one, between the reactants and the products, among the states that it calculated. In r²SCAN+rVV10 it's from the adsorbed complex to the products apart.", "eV": {"r²SCAN+rVV10": 1.72, "HSE06-D3(BJ)": 1.54, "rev-vdW-DF2": 2.28, "RPBE": 1.54, "ωB97M-V": 1.47}, "agreement": "The slab's 4 methods with dispersion span 0.81 eV, or 47% of r²SCAN+rVV10's value.", "zero_point_term_to_add_eV": {"r²SCAN+rVV10": 0.08}}, {"quantity": "adsorption energy", "definition": "The energy of the adsorbed complex less that of the reactants apart. It's negative where the gas binds, before it reacts. Only places near the reacting sites were searched.", "eV": {"r²SCAN+rVV10": -0.08, "HSE06-D3(BJ)": -0.1, "rev-vdW-DF2": -0.08, "RPBE": 0.05, "ωB97M-V": -0.09}, "agreement": "The slab's 4 methods with dispersion agree on the sign, and span 0.02 eV. RPBE, without dispersion, has the opposite sign to r²SCAN+rVV10.", "zero_point_term_to_add_eV": {"r²SCAN+rVV10": 0.06}}, {"quantity": "reaction energy", "definition": "The energy of the products apart less that of the reactants apart. It's negative where the step releases energy. The surface after was relaxed from this path's end, and may not be in its lowest form.", "eV": {"r²SCAN+rVV10": 1.64, "HSE06-D3(BJ)": 1.44, "rev-vdW-DF2": 1.96, "RPBE": 1.54, "ωB97M-V": 1.37}, "agreement": "The slab's 4 methods with dispersion agree on the sign, and span 0.59 eV, or 36% of r²SCAN+rVV10's value. RPBE, without dispersion, has the same sign as r²SCAN+rVV10.", "zero_point_term_to_add_eV": {"r²SCAN+rVV10": 0.13}}, {"quantity": "reaction energy to the lowest product found", "definition": "The same equation's energy, to the lowest product of a separate search over sites and conformers, which a learned potential proposed and DFT relaxed. No path to that product was calculated. This case's series take this value. Its route or site, before it relaxed: at the grafted Ni, with the molecule's hydrogen going straight to the C₅H₅. In it Ni112 is bonded to H123, O104 and O97; H123 is bonded to Ni112.", "eV": {"r²SCAN+rVV10": 1.53, "HSE06-D3(BJ)": 1.35, "rev-vdW-DF2": 1.92, "RPBE": 1.55, "ωB97M-V": 1.31}, "agreement": "The slab's 4 methods with dispersion agree on the sign, and span 0.61 eV, or 40% of r²SCAN+rVV10's value. RPBE, without dispersion, has the same sign as r²SCAN+rVV10."}, {"quantity": "reaction energy before anything leaves", "definition": "The energy of the path's end less that of the reactants apart.", "eV": {"r²SCAN+rVV10": -0.05, "HSE06-D3(BJ)": 0.4, "rev-vdW-DF2": -0.32, "RPBE": 0.05, "ωB97M-V": 0.4}, "agreement": "The slab's 4 methods with dispersion disagree on the sign, and span 0.72 eV. RPBE, without dispersion, has the opposite sign to r²SCAN+rVV10.", "zero_point_term_to_add_eV": {"r²SCAN+rVV10": 0.25}}, {"quantity": "desorption energy of what leaves", "definition": "The energy of the products apart less that of the path's end. It includes the surface's relaxation afterwards, and no barrier to it was searched for.", "eV": {"r²SCAN+rVV10": 1.68, "HSE06-D3(BJ)": 1.05, "rev-vdW-DF2": 2.28, "RPBE": 1.48, "ωB97M-V": 0.98}, "agreement": "The slab's 4 methods with dispersion agree on the sign, and span 1.30 eV, or 77% of r²SCAN+rVV10's value. RPBE, without dispersion, has the same sign as r²SCAN+rVV10.", "zero_point_term_to_add_eV": {"r²SCAN+rVV10": -0.12}}], "rate_constants": {"about": "log₁₀ of rates in s⁻¹ over one saddle at one site, by harmonic transition-state theory. Each takes its method's energies, and r²SCAN+rVV10's quantum vibrations of the atoms that the zero-point terms cover, with those under 50 cm⁻¹ raised to that. The spread is that of the methods with dispersion. It isn't the whole error, since tunnelling, other paths, anharmonic motion and the other atoms' entropy are left out. None is given where a barrier is too low for the theory, or from a molecule that the method binds by under 3kT. They haven't been checked against measurements, and aren't rates of growth or etching.", "tables": [{"of": "From the gas over the saddle. It's for a free site and an ideal gas at 1 Torr, and holds while adsorbed molecules mostly desorb again. None is given where they would mostly fill the site. The products lie above this saddle, so the whole step can be far slower.", "rates": [{"celsius": 100, "log10_per_second": {"r²SCAN+rVV10": -6.9, "HSE06-D3(BJ)": -14.7, "rev-vdW-DF2": -4.1, "RPBE": -10.8, "ωB97M-V": -14.6}, "spread_in_decades": 10.6}, {"celsius": 200, "log10_per_second": {"r²SCAN+rVV10": -4.8, "HSE06-D3(BJ)": -11.0, "rev-vdW-DF2": -2.6, "RPBE": -7.9, "ωB97M-V": -10.8}, "spread_in_decades": 8.4}, {"celsius": 300, "log10_per_second": {"r²SCAN+rVV10": -3.5, "HSE06-D3(BJ)": -8.5, "rev-vdW-DF2": -1.6, "RPBE": -6.0, "ωB97M-V": -8.4}, "spread_in_decades": 6.9}, {"celsius": 400, "log10_per_second": {"r²SCAN+rVV10": -2.5, "HSE06-D3(BJ)": -6.8, "rev-vdW-DF2": -0.9, "RPBE": -4.7, "ωB97M-V": -6.7}, "spread_in_decades": 5.9}]}, {"of": "Backwards from the path's end over the saddle. The molecule can desorb instead, so this doesn't rank gases by how readily they react.", "rates": [{"celsius": 100, "log10_per_second": {"r²SCAN+rVV10": 4.5, "HSE06-D3(BJ)": 2.7, "rev-vdW-DF2": 3.7, "RPBE": 1.9, "ωB97M-V": 2.9}, "spread_in_decades": 1.8}, {"celsius": 200, "log10_per_second": {"r²SCAN+rVV10": 6.3, "HSE06-D3(BJ)": 4.9, "rev-vdW-DF2": 5.6, "RPBE": 4.3, "ωB97M-V": 5.0}, "spread_in_decades": 1.4}, {"celsius": 300, "log10_per_second": {"r²SCAN+rVV10": 7.5, "HSE06-D3(BJ)": 6.4, "rev-vdW-DF2": 6.9, "RPBE": 5.8, "ωB97M-V": 6.5}, "spread_in_decades": 1.1}, {"celsius": 400, "log10_per_second": {"r²SCAN+rVV10": 8.3, "HSE06-D3(BJ)": 7.4, "rev-vdW-DF2": 7.9, "RPBE": 6.9, "ωB97M-V": 7.4}, "spread_in_decades": 0.9}]}]}, "states": {"about": "All of these are r²SCAN+rVV10's, unless a key names another method. An atom's number is its place in the cell, and a bonded neighbour is any atom within about 1.3 times the sum of the covalent radii, which at a saddle can be a mere contact. Energies count from the surface before the step, with any arriving gas far away. An imaginary wavenumber is from DFT's curvature along a direction that the optimiser's model gave, so its size is a lower limit. Stiff vibrations are the harmonic ones above 1300 cm⁻¹, of the atoms around the reacting bonds alone. Atoms' moments are Hirshfeld's. A slab's gap and edges are those of the whole thin slab at its k-points, surface states and underside included, so they aren't the material's own. Where a molecule has no bound empty level, its LUMO is a state of its box. The dipole is the whole cell's, and is positive where its positive end is on top.", "in_order": [{"state": "the surface before the step", "is": "a minimum", "lengths_Å": {"Ni112–C113": 2.09, "Ni112–C114": 2.11, "Ni112–C115": 2.13, "Ni112–C116": 2.12, "Ni112–C117": 2.1}, "bonded_neighbours_Å": {"Ni112": "O104 1.81, C113 2.09, C117 2.10, C114 2.11, C116 2.12, C115 2.13", "C113": "H118 1.08, C117 1.42, C114 1.43, Ni112 2.09", "C114": "H119 1.08, C115 1.42, C113 1.43, Ni112 2.11", "C115": "H120 1.08, C116 1.42, C114 1.42, Ni112 2.13", "C116": "H121 1.08, C115 1.42, C117 1.42, Ni112 2.12", "C117": "H122 1.08, C113 1.42, C116 1.42, Ni112 2.10"}, "bader_charges_e": {"Ni112": 0.93, "C113": -0.13, "C114": -0.12, "C115": -0.1, "C116": -0.11, "C117": -0.12}, "moments_muB": {"cell": 2.0, "Ni112": 1.4, "O104": 0.12}, "gap_eV": {"r²SCAN+rVV10": 1.99, "HSE06-D3(BJ)": 3.66}, "band_edges_from_the_vacuum_eV": {"r²SCAN+rVV10": {"highest_filled": -5.7, "lowest_empty": -3.71}, "HSE06-D3(BJ)": {"highest_filled": -6.42, "lowest_empty": -2.75}}, "dipole_e_Å": 0.32}, {"state": "the arriving gas", "is": "a molecule of H₂", "lengths_Å": {"H123–H124": 0.74}, "stiff_vibrations_per_cm": [4432], "bonded_neighbours_Å": {"H123": "H124 0.74", "H124": "H123 0.74"}, "bader_charges_e": {"H123": 0.0, "H124": 0.0}, "homo_lumo_gap_eV": {"r²SCAN+rVV10": 10.91, "HSE06-D3(BJ)": 11.49}}, {"state": "the adsorbed complex", "is": "a minimum off the path, the lowest that was found with the gas whole, which may lie at another site", "energy_eV": -0.08, "lengths_Å": {"H123–H124": 0.74, "H124–Si81": 3.33, "H124–Ni112": 3.27}, "bonded_neighbours_Å": {"Si81": "O104 1.61, O78 1.63, O85 1.63, O57 1.63", "Ni112": "O104 1.81, C113 2.09, C117 2.10, C114 2.11, C116 2.12, C115 2.13", "H123": "H124 0.74", "H124": "H123 0.74"}, "bader_charges_e": {"Si81": 3.35, "Ni112": 0.93, "H123": 0.02, "H124": -0.02, "sum over the atoms from the gas": 0.0}, "moments_muB": {"cell": 2.0, "Ni112": 1.4, "O104": 0.12}, "gap_eV": {"r²SCAN+rVV10": 2.0, "HSE06-D3(BJ)": 3.67}, "dipole_e_Å": 0.32}, {"state": "the path's start", "is": "a minimum", "energy_eV": 0.07, "lengths_Å": {"H124–C113": 2.96, "Ni112–H123": 1.57, "H123–H124": 0.86, "Ni112–C113": 2.13, "Ni112–C114": 2.05, "Ni112–C115": 2.13, "Ni112–C116": 2.1, "Ni112–C117": 2.09}, "other_bonds_since_the_reactants": "Ni112–H124 formed"}, {"state": "the saddle", "is": "a saddle", "energy_eV": 0.68, "lengths_Å": {"H124–C113": 1.55, "Ni112–H123": 1.44, "H123–H124": 2.15, "Ni112–C113": 2.03, "Ni112–C114": 2.0, "Ni112–C115": 2.13, "Ni112–C116": 2.19, "Ni112–C117": 2.15}, "angles_deg": {"H123–H124–C113": 107, "Ni112–C113–H124": 48, "H124–H123–Ni112": 44, "C113–Ni112–H123": 119, "C114–Ni112–H123": 92, "C115–Ni112–H123": 105, "C116–Ni112–H123": 142, "C117–Ni112–H123": 158}, "imaginary_wavenumber_per_cm": 676, "bonded_neighbours_Å": {"Ni112": "H123 1.44, H124 1.51, O104 1.85, C114 2.00, C113 2.03, C115 2.13, C117 2.15, C116 2.19", "C113": "H118 1.08, C117 1.44, C114 1.46, Ni112 2.03", "C114": "H119 1.08, C115 1.42, C113 1.46, Ni112 2.00", "C115": "H120 1.08, C116 1.42, C114 1.42, Ni112 2.13", "C116": "H121 1.08, C117 1.41, C115 1.42, Ni112 2.19", "C117": "H122 1.08, C116 1.41, C113 1.44, Ni112 2.15", "H123": "Ni112 1.44", "H124": "Ni112 1.51"}, "bader_charges_e": {"Ni112": 0.75, "C113": -0.09, "C114": -0.11, "C115": -0.08, "C116": -0.06, "C117": -0.09, "H123": -0.12, "H124": 0.02}, "gap_eV": {"r²SCAN+rVV10": 2.41, "HSE06-D3(BJ)": 4.16}, "dipole_e_Å": 0.55}, {"state": "the path's end", "is": "a minimum", "energy_eV": -0.05, "lengths_Å": {"H124–C113": 1.1, "Ni112–H123": 1.44, "H123–H124": 3.5, "Ni112–C113": 2.44, "Ni112–C114": 1.98, "Ni112–C115": 1.95, "Ni112–C116": 2.14, "Ni112–C117": 2.29}, "bonded_neighbours_Å": {"Ni112": "H123 1.44, O104 1.82, C115 1.95, C114 1.98, C116 2.14, C117 2.29", "C113": "H124 1.10, H118 1.10, C117 1.50, C114 1.50", "C114": "H119 1.08, C115 1.41, C113 1.50, Ni112 1.98", "C115": "H120 1.08, C114 1.41, C116 1.45, Ni112 1.95", "C116": "H121 1.08, C117 1.37, C115 1.45, Ni112 2.14", "C117": "H122 1.08, C116 1.37, C113 1.50, Ni112 2.29", "H123": "Ni112 1.44", "H124": "C113 1.10"}, "bader_charges_e": {"Ni112": 0.74, "C113": 0.02, "C114": -0.09, "C115": -0.1, "C116": -0.07, "C117": -0.08, "H123": -0.15, "H124": 0.08}, "gap_eV": {"r²SCAN+rVV10": 2.97, "HSE06-D3(BJ)": 4.47}, "dipole_e_Å": 0.53}, {"state": "the surface after the step", "is": "a minimum", "lengths_Å": {"Ni112–H123": 1.52}, "stiff_vibrations_per_cm": [1872], "bonded_neighbours_Å": {"Ni112": "H123 1.52, O104 1.88, O97 2.08", "H123": "Ni112 1.52"}, "bader_charges_e": {"Ni112": 1.03, "H123": -0.34}, "moments_muB": {"cell": 2.0, "Ni112": 1.73, "H123": 0.11}, "gap_eV": {"r²SCAN+rVV10": 2.31, "HSE06-D3(BJ)": 4.16}, "band_edges_from_the_vacuum_eV": {"r²SCAN+rVV10": {"highest_filled": -6.1, "lowest_empty": -3.79}, "HSE06-D3(BJ)": {"highest_filled": -6.86, "lowest_empty": -2.7}}, "dipole_e_Å": -0.21, "other_bonds_since_the_reactants": "O97–Ni112 formed"}, {"state": "the leaving gas", "is": "a molecule of C₅H₆", "lengths_Å": {"H124–C113": 1.1}, "bonded_neighbours_Å": {"C113": "H118 1.10, H124 1.10, C117 1.50, C114 1.50", "C114": "H119 1.08, C115 1.35, C113 1.50", "C115": "H120 1.08, C114 1.35, C116 1.46", "C116": "H121 1.08, C117 1.35, C115 1.46", "C117": "H122 1.08, C116 1.35, C113 1.50", "H124": "C113 1.10"}, "bader_charges_e": {"C113": 0.02, "C114": -0.05, "C115": -0.04, "C116": -0.04, "C117": -0.05, "H124": 0.03}, "homo_lumo_gap_eV": {"r²SCAN+rVV10": 4.15, "HSE06-D3(BJ)": 5.0}}]}, "structures": {"about": "Positions in Å of the reacting groups and the atoms that hold them, with the vacuum along +z. The slab is periodic in its plane, so two bonded atoms may be printed a cell apart. The minima and saddles are r²SCAN+rVV10's.", "the path's start": "O104 4.71 11.42 14.15; Ni112 5.64 11.25 15.75; C113 7.67 10.86 16.26; C114 6.88 11.27 17.38; C115 6.44 12.62 17.18; C116 6.82 12.98 15.89; C117 7.59 11.88 15.32; H118 8.15 9.90 16.12; H119 6.68 10.67 18.26; H120 5.85 13.20 17.87; H121 6.59 13.90 15.38; H122 8.01 11.88 14.32; H123 4.39 10.60 16.44; H124 4.86 9.95 16.13", "the saddle": "O104 4.67 11.50 14.16; Ni112 5.75 11.20 15.63; C113 7.67 10.77 16.11; C114 6.87 11.13 17.28; C115 6.48 12.48 17.16; C116 6.99 12.98 15.94; C117 7.73 11.96 15.30; H118 8.33 9.92 16.02; H119 6.63 10.46 18.09; H120 5.87 13.03 17.87; H121 6.81 13.96 15.53; H122 8.21 12.03 14.34; H123 4.70 10.44 16.25; H124 6.59 9.98 15.34", "the path's end": "O104 4.70 11.42 14.12; Ni112 5.47 11.66 15.75; C113 7.63 10.64 16.27; C114 6.63 11.14 17.27; C115 6.49 12.54 17.15; C116 7.17 12.94 15.94; C117 7.72 11.83 15.36; H118 8.61 10.40 16.72; H119 6.25 10.56 18.10; H120 5.98 13.20 17.84; H121 7.17 13.93 15.52; H122 8.22 11.81 14.39; H123 4.27 11.29 16.44; H124 7.32 9.72 15.76"}, "notes_on_the_results": {"doubts": ["The total spin changes between the reactants apart and the path's start. The crossing between the spin states wasn't calculated, and may lie higher or slow the step.", "The total spin changes between the path's end and the products apart. The crossing between the spin states wasn't calculated, and may lie higher or slow the step."]}, "run_times": ["search for the lowest product with the learned potential PET-MAD and D3(BJ), 2 runs (124 to 133 atoms): 398 to 596 s each on 16 vCPUs (AMD EPYC).", "first guesses at the step's saddles with the learned potential PET-MAD and D3(BJ), 2 runs (124 to 133 atoms): 447 to 535 s each on 16 vCPUs (AMD EPYC).", "relaxations with a learned potential, and not DFT, 3 runs (113 to 124 atoms): 28 to 56 s each on one shared H100.", "checks of the proposed structures with the learned potential PET-MAD and D3(BJ), 3 runs (124 to 133 atoms): 55 to 417 s each on 8 vCPUs (AMD EPYC, Intel Xeon).", "r²SCAN+rVV10 relaxation in our DFT code, with the learned potential PET-MAD choosing the steps, 25 runs (112 to 124 atoms): 32 to 1,397 s each on 16 vCPUs (AMD EPYC, Intel Xeon).", "r²SCAN+rVV10 single point in our DFT code, with a search for lower electronic states, 24 runs (112 to 124 atoms): 43 to 750 s each on 16 vCPUs (AMD EPYC, AMD EPYC 9755, Intel Xeon, Intel Xeon 6975P-C, Intel Xeon Platinum 8488C).", "r²SCAN+rVV10 relaxation of a molecule in our DFT code, with the learned potential PET-MAD choosing the steps (21 atoms): 54 s on 16 vCPUs (AMD EPYC).", "r²SCAN+rVV10 single point of a molecule in our DFT code, with a search for lower electronic states (21 atoms): 27 s on 16 vCPUs (AMD EPYC).", "search for the step's paths with the learned potential PET-MAD and D3(BJ) (124 atoms): 2,554 s on 16 vCPUs (Intel Xeon).", "searches for saddles and their ends with a learned potential, and not DFT, 3 runs (124 atoms): 13 to 202 s each on one shared H100.", "turning groups about their bonds, with no energies: 3 s on 4 vCPUs (AMD EPYC).", "r²SCAN+rVV10 relaxation of a molecule in our DFT code, with the learned potential PET-MAD choosing the steps, 3 runs (2 to 11 atoms): 12 to 32 s each on 8 vCPUs (AMD EPYC).", "r²SCAN+rVV10 single point of a molecule in our DFT code, with a search for lower electronic states, 3 runs (2 to 11 atoms): 14 to 57 s each on 8 vCPUs (AMD EPYC).", "r²SCAN+rVV10 search for saddles and their ends in our DFT code, with the learned potential PET-MAD choosing the steps (124 atoms): 3,782 s on 16 vCPUs (AMD EPYC).", "rev-vdW-DF2 single point in our DFT code, with a search for lower electronic states, 2 runs (113 to 122 atoms): 65 to 166 s each on 16 vCPUs (AMD EPYC, Intel Xeon).", "RPBE single point in our DFT code, with a search for lower electronic states, 2 runs (113 to 122 atoms): 60 to 66 s each on 16 vCPUs (AMD EPYC).", "HSE06-D3(BJ) single point in our DFT code, with a search for lower electronic states, 2 runs (113 to 122 atoms): 381 to 643 s each on 16 vCPUs (AMD EPYC, AMD EPYC 9755).", "ωB97M-V single point in our DFT code, with a search for lower electronic states, 2 runs (113 to 122 atoms): 1,248 to 2,210 s each on 16 vCPUs (AMD EPYC, AMD EPYC 9755).", "rev-vdW-DF2 single point of a molecule in our DFT code, with a search for lower electronic states, 2 runs (2 to 11 atoms): 13 to 57 s each on 8 vCPUs (AMD EPYC, Intel Xeon).", "RPBE single point of a molecule in our DFT code, with a search for lower electronic states, 2 runs (2 to 11 atoms): 9 to 10 s each on 8 vCPUs (AMD EPYC).", "HSE06-D3(BJ) single point of a molecule in our DFT code, with a search for lower electronic states, 2 runs (2 to 11 atoms): 14 to 24 s each on 8 vCPUs (AMD EPYC).", "ωB97M-V single point of a molecule in our DFT code, with a search for lower electronic states, 2 runs (2 to 11 atoms): 34 to 130 s each on 8 vCPUs (AMD EPYC, Intel Xeon).", "rev-vdW-DF2 single points on 4 structures in our DFT code, with a search for lower electronic states (124 atoms): 205 s on 16 vCPUs (AMD EPYC).", "RPBE single points on 4 structures in our DFT code, with a search for lower electronic states (124 atoms): 197 s on 16 vCPUs (AMD EPYC).", "HSE06-D3(BJ) single points on 4 structures in our DFT code, with a search for lower electronic states (124 atoms): 76 s on one H100.", "ωB97M-V single points on 4 structures in our DFT code, with a search for lower electronic states (124 atoms): 184 s on one H100.", "r²SCAN+rVV10 force constants by finite differences in our DFT code, 5 runs (113 to 124 atoms): 365 to 2,488 s each on 16 vCPUs (AMD EPYC, Intel Xeon).", "r²SCAN+rVV10 force constants by finite differences in our DFT code, 2 runs (2 to 11 atoms): 28 to 651 s each on 8 vCPUs (AMD EPYC, Intel Xeon)."]}